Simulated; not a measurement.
{"formula": "SrNp2N4", "space_group": "I4_1/amd", "property": "effective masses", "method": {"name": "r²SCAN without spin–orbit coupling or phonons, as the bare bands' conductivity masses, averaged over each edge's carriers at 300 K", "program": "The DFT code and BoltzTraP2 26.3.1", "known_error": "We have no test on magnets or on bands as narrow as its electrons', whose masses depend strongly on the functional, and whose real carriers often hop as small polarons."}, "notes": ["A carrier's mass is the harmonic mean over directions.", "The distance to the next band is the least at one k-point, among the states within 0.1 eV of the edge.", "A density-of-states mass is that of one band with both spins which would hold as many carriers.", "The moments are held in their order, which a real crystal may have lost at 300 K. Another order, even of nearly the same energy, can halve or double a heavy mass.", "In reality an actinide's 5f bands are much changed by spin–orbit coupling and by correlation, which are left out, so the figures for any edge that is made of them are only a rough guide.", "Coordinates of k are in the reciprocal axes of the conventional cell.", "The remaining notes are on the crystal's structure and ground state.", "A partly filled 5f shell has several states in r²SCAN, and a calculation can end in one that is up to 0.1 eV per atom above the lowest, with another gap and another ranking of the magnetic orders. An order of the 5f electrons can distort a crystal far more here than it really does: in our tests it strained a cubic one by 3.5%.", "The ground state's moments on neptunium are the spins alone, without the orbital moments that spin–orbit coupling brings. The real moments on neptunium, and their order, may be quite different, or they may vanish.", "r²SCAN puts the filled 5f levels of neptunium too high and the empty ones too low, so the real gap may be much wider than r²SCAN's.", "r²SCAN can choose the wrong magnetic order, or give one to a crystal that really has none."], "caution": "Some of these results are doubtful; see the notes after them.", "structure": {"origin_choice": 2, "cell": {"a": 7.198, "c": 9.552}, "sites": [["Sr", "4a", 0, 0.75, 0.125], ["Np", "8d", 0, 0, 0.5], ["N", "16h", 0, 0.0288, 0.2896]], "relaxed_in": "r²SCAN", "starting_structure": "a guess, made by putting other elements into another crystal's structure, and relaxing or resizing it with learned potentials"}, "values": {"electron_mass_mₑ": 3.6, "electron_masses_by_direction_mₑ": {"in the ab plane": 4.1, "along c": 2.8}, "electron_density_of_states_mass_mₑ": 5.7, "effective_density_of_conduction_states_at_300_K_per_cm3": 3.4e+20, "conduction_bottom_at": "Γ", "distance_to_the_next_conduction_band_of_its_spin_eV": 0.0, "distance_to_the_conduction_bottom_of_the_other_spin_eV": 0.56, "hole_mass_mₑ": 2.8, "hole_masses_by_direction_mₑ": {"in the ab plane": 3.0, "along c": 2.6}, "hole_density_of_states_mass_mₑ": 2.7, "effective_density_of_valence_states_at_300_K_per_cm3": 1.1e+20, "valence_top_at": "zone-boundary point k = (0, 0, 1)", "distance_to_the_next_valence_band_of_its_spin_eV": 0.0, "distance_to_the_valence_top_of_the_other_spin_eV": 1.14}, "ground_state": {"method": "r²SCAN", "program": "dft", "energy_above_hull_meV_per_atom": 0, "magnetic_order": "ferromagnetic"}, "notes_on_the_results": {"notes": ["Two bands of one spin meet at the valence top, to within 5 meV.", "HSE06 puts the valence top at zone-boundary point k = (0.5, 0, 0.5), so the holes' masses may differ from these.", "The gap of these bands, 0.33 eV, is well under HSE06's, 2.38, so their edges may be other states than the real ones, or have other shapes.", "The remaining notes are on the crystal's structure and ground state.", "The crystal's relaxation began in space group Fd-3m with 14 atoms in the primitive cell, and didn't keep that symmetry."]}, "run_times": {"this_property": ["r²SCAN single point with band energies, 5 runs (14 atoms, 144 k-points, spin-polarised): from 27 s (bands at 27 k-points) to 2.4 min (bands at 320 k-points) on 16 vCPUs (Intel Xeon), summing to 6.5 min.", "BoltzTraP2, band interpolation and Boltzmann transport (14 atoms, 9 bands, 401 irreducible k-points): 8 s on 4 vCPUs (AMD EPYC).", "Together these used 1.7 vCPU-hours."]}}